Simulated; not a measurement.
{"formula": "Zn3Ga5", "space_group": "R-3m", "property": "relaxed structure and formation energy", "method": {"name": "r²SCAN", "program": "dft", "known_error": "On alloys and other crystals with few anions or none in our tests, it missed measured formation enthalpies by 0.05 eV per atom and volumes by 1.5% on average. Its competing phases and elements may have used any of our builds. Put on one zero, their energies agreed within 0.13 meV per atom in nine of ten, but about one magnetic run in fifty ended in another state."}, "notes": ["A learned potential took the relaxation's first steps, and DFT finished it. No distortion of lower symmetry was looked for, except any that an order of spins or orbitals brings, so the crystal may be unstable against one.", "The hull is built from a list of measured and predicted phases of these elements, in the same method. Most of those were relaxed by a learned potential and then loosely by DFT, which in a few left the potential's cell as it was.", "The states at the Fermi level are averaged over about 0.1 eV.", "A label such as Ga1 counts that element's sites, in the structure's order.", "The formation energy is relative to hcp Zn and α-Ga.", "Our list of phases has no other structure of this formula, so none was compared."], "values": {"formation_energy_eV_per_atom": 0.091, "energy_above_hull_meV_per_atom": 91, "cohesive_energy_eV_per_atom": 2.24, "band_gap_eV": 0.0, "states_at_fermi_level_per_eV_per_atom": 0.27, "unenhanced_sommerfeld_coefficient_mJ_per_K2_per_mol_of_atoms": 0.63, "density_g_per_cm3": 6.78, "volume_Å3_per_atom": 16.67, "magnetic_order": "none", "dimensions_of_bonding": 3, "is_polar": false, "nearest_neighbours_Å": {"Ga–Ga": 2.68, "Zn–Ga": 2.68}, "neighbours": {"Zn": "8 Ga (6 at 2.68 and 2 at 3.11 Å) and 4 Zn at 3.11 Å [distorted cuboctahedron]", "Ga1": "6 Zn at 2.68 Å and 6 Ga at 3.11 Å [distorted cuboctahedron]", "Ga2": "6 Ga at 2.68 Å and 6 Zn at 3.11 Å [distorted cuboctahedron]", "Ga3": "4 Zn at 2.68 Å and 8 Ga (2 at 2.68 and 6 at 3.11 Å) [distorted cuboctahedron]"}, "lowest_mixture_of_other_formulas": [{"formula": "Ga", "share_of_atoms": 0.625}, {"formula": "Zn", "share_of_atoms": 0.375}], "energy_above_that_mixture_meV_per_atom": 91}, "structure": {"cell": {"a": 6.224, "c": 11.923}, "sites": [["Zn", "9d", 0.5, 0, 0.5], ["Ga", "3a", 0, 0, 0], ["Ga", "3b", 0, 0, 0.5], ["Ga", "9e", 0.5, 0, 0]], "relaxed_in": "r²SCAN", "before_relaxation": {"source": "a calculated one from the Alexandria database", "space_group": "R-3m", "cell": {"a": 6.498, "c": 11.769}, "sites": [["Zn", "9d", 0.5, 0, 0.5], ["Ga", "3a", 0, 0, 0], ["Ga", "3b", 0, 0, 0.5], ["Ga", "9e", 0.5, 0, 0]]}}, "notes_on_the_results": {"notes": ["The relaxed crystal is itself among the listed phases, one from Alexandria.", "No lower state came from starting with parallel spins."]}, "run_times": {"relaxation_and_ground_state": ["The learned potential PET-MAD, first guess at the structure, which DFT may not use (8 atoms): 12 s on 4 vCPUs (Intel Xeon).", "r²SCAN single point, 5 runs (8 atoms): from 5 s (7×7×7 k-mesh, light settings) to 11 s (7×7×7 k-mesh, spin-polarised, light settings) on 4 vCPUs (Intel Xeon), summing to 44 s.", "r²SCAN relaxation, 2 runs (8 atoms): 6 s (7×7×7 k-mesh, 5 steps) and 14 s (9×9×9 k-mesh, 6 steps) on 16 vCPUs (Intel Xeon).", "r²SCAN single point with band energies (8 atoms, 400 k-points, bands at 189 k-points): 10 s on 16 vCPUs (Intel Xeon).", "Together these used 12 vCPU-minutes."]}}